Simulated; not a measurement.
{"formula": "NaBNH5", "space_group": "Pbca", "property": "band gap under pressure", "method": {"name": "r²SCAN+rVV10, from cells of slightly less and more volume with the shape and atoms relaxed, at 0 K", "program": "dft", "known_error": "In our tests of r²SCAN on nine mostly stiff crystals without moments, the gap's dE/d ln V was on average 1.0 eV from the measured one and its dE/dP 7 meV per GPa, though a soft crystal's error per GPa can be many times that."}, "notes": ["Its molecules, chains or layers are only weakly bound to one another, so the modulus, and any slope per GPa, is rough.", "The remaining notes are on the crystal's structure and ground state.", "The gap in r²SCAN+rVV10 is typically 20 to 30% too narrow, by our tests."], "structure": {"cell": {"a": 5.531, "b": 7.218, "c": 14.15}, "sites": [["Na", "8c", 0.0791, 0.0403, 0.1679], ["B", "8c", 0.053, 0.5914, 0.8577], ["N", "8c", 0.236, 0.0756, 0.9275], ["H", "8c", 0.006, 0.5648, 0.1701], ["H", "8c", 0.116, 0.6832, 0.788], ["H", "8c", 0.1345, 0.1658, 0.6106], ["H", "8c", 0.1819, 0.2013, 0.9518], ["H", "8c", 0.22, 0.5013, 0.9859]], "relaxed_in": "r²SCAN+rVV10", "starting_structure": "a measured one from the Crystallography Open Database"}, "values": {"gap_slope_with_pressure_meV_per_GPa": 72.5, "gap_slope_with_log_volume_eV": -1.16, "least_direct_gap_slope_with_log_volume_eV": -1.87, "hydrostatic_bulk_modulus_GPa": 15.9}, "ground_state": {"method": "r²SCAN+rVV10", "program": "dft", "energy_above_hull_meV_per_atom": 36, "band_gap_eV": 4.51, "magnetic_order": "none"}, "notes_on_the_results": {"notes": ["With 2% less and more volume (steps of 0.02 in ln V), and the shape and atoms relaxed, the pressure changes by +0.34 and −0.30 GPa, which is a bulk modulus of 15.9 GPa. Each 1% of volume changes a by 0.29%, b by 0.38% and c by 0.33%.", "The r²SCAN+rVV10 gap changes by +23 meV when squeezed and by −23 meV when stretched, so dE/d ln V is −1.16 eV and dE/dP is 72.5 meV per GPa.", "The least direct gap changes by +37 meV when squeezed and by −37 meV when stretched, so its dE/d ln V is −1.87 eV and its dE/dP is 117.1 meV per GPa.", "The remaining notes are on the crystal's structure and ground state.", "Its volume ends 7% smaller than in the measured structure from which it began. The calculation leaves out thermal and zero-point expansion."]}, "run_times": {"this_property": ["r²SCAN+rVV10 relaxation in a fixed cell, 8 runs (64 atoms, 105 k-points): from 16 s (1 step) to 50 s (9 steps) on 16 vCPUs (AMD EPYC), summing to 4.2 min.", "r²SCAN+rVV10 single point with band energies, 3 runs (64 atoms, bands at 31 k-points): from 10 s (24 k-points) to 14 s (16 k-points) on 16 vCPUs (AMD EPYC), summing to 36 s.", "Together these used 76 vCPU-minutes."]}}